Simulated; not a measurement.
{"formula": "CsTi3O(PO4)(P2O7)2", "space_group": "Cm", "property": "Raman spectrum", "method": {"name": "harmonic modes at Γ, from force constants, Born charges and Raman tensors by perturbation theory in r²SCAN, with Placzek's formula for a powder's areas at 532 nm and 300 K, off resonance", "program": "The DFT code, with our own scripts for the modes, their symmetries and their areas", "known_error": "In our tests on 40 insulators, half of 110 measured Raman lines were met within 1.4%, and nine in ten within 7%; the line of largest area was the one that is measured strongest in 8 of 10 crystals (whose spectra we took from memory), and no efficiency was set against a measured one."}, "notes": ["Strongest means of largest area. Widths aren't calculated, and a narrow line may stand taller.", "Only a few kinds of bond are examined in naming a mode's motion, so it may also stretch others.", "Stability away from Γ wasn't calculated.", "The remaining notes are on the crystal's structure and ground state.", "In a wide-gap oxide of Ti, V, Nb, Ta, Mo or W, the gap in r²SCAN is typically 0 to 15% below the measured edge of absorption, by our tests."], "structure": {"cell": {"a": 9.378, "b": 14.194, "c": 6.338, "beta": 105.8}, "sites": [["Cs", "2a", -0.0006, 0, 0.002], ["Ti", "2a", 0.3319, 0, 0.6798], ["Ti", "4b", 0.2309, 0.3769, 0.3431], ["P", "2a", 0.4283, 0, 0.221], ["P", "4b", 0.0975, 0.185, 0.5246], ["P", "4b", 0.1338, 0.3537, 0.794], ["O", "2a", 0.3251, 0, 0.3718], ["O", "2a", 0.3287, 0, 0.9845], ["O", "2a", 0.7829, 0, 0.3394], ["O", "4b", 0.024, 0.4109, 0.2623], ["O", "4b", 0.0965, 0.2454, 0.7384], ["O", "4b", 0.1717, 0.2408, 0.3825], ["O", "4b", 0.1792, 0.0954, 0.6191], ["O", "4b", 0.2177, 0.3558, 0.0341], ["O", "4b", 0.2345, 0.3878, 0.6584], ["O", "4b", 0.4374, 0.3374, 0.4119], ["O", "4b", 0.4864, 0.0955, 0.7432]], "relaxed_in": "r²SCAN", "starting_structure": "a calculated one from the Materials Project"}, "values": {"lines_allowed_by_symmetry": 81, "strongest_line_cm-1": 1044, "strongest_line_percent_of_area": 15, "strongest_line_efficiency_1e-9_per_cm_per_sr": 130, "total_efficiency_1e-9_per_cm_per_sr": 870, "lines": [{"frequency_cm-1": 34, "symmetry": "A″", "area_percent_of_strongest": null, "kinetic_energy_and_motion": "Cs 81%"}, {"frequency_cm-1": 42, "symmetry": "A′", "area_percent_of_strongest": null, "kinetic_energy_and_motion": "Cs 82%"}, {"frequency_cm-1": 69, "symmetry": "A″", "area_percent_of_strongest": 3, "kinetic_energy_and_motion": "O 84%"}, {"frequency_cm-1": 71, "symmetry": "A′", "area_percent_of_strongest": "<1", "kinetic_energy_and_motion": "Cs 80%"}, {"frequency_cm-1": 98, "symmetry": "A″", "area_percent_of_strongest": 2, "kinetic_energy_and_motion": "O 77%"}, {"frequency_cm-1": 103, "symmetry": "A′", "area_percent_of_strongest": 1, "kinetic_energy_and_motion": "O 83%"}, {"frequency_cm-1": 109, "symmetry": "A″", "area_percent_of_strongest": 1, "kinetic_energy_and_motion": "O 72%, P 20%"}, {"frequency_cm-1": 114, "symmetry": "A′", "area_percent_of_strongest": 2, "kinetic_energy_and_motion": "O 85%"}, {"frequency_cm-1": 117, "symmetry": "A″", "area_percent_of_strongest": 5, "kinetic_energy_and_motion": "O 81%"}, {"frequency_cm-1": 136, "symmetry": "A′", "area_percent_of_strongest": 19, "kinetic_energy_and_motion": "O 60%, Ti 23%, P 17%"}, {"frequency_cm-1": 153, "symmetry": "A″", "area_percent_of_strongest": "<1", "kinetic_energy_and_motion": "O 70%, P 28%"}, {"frequency_cm-1": 157, "symmetry": "A′", "area_percent_of_strongest": 7, "kinetic_energy_and_motion": "O 70%, P 21%"}, {"frequency_cm-1": 169, "symmetry": "A″", "area_percent_of_strongest": "<1", "kinetic_energy_and_motion": "O 82%, P 16%"}, {"frequency_cm-1": 186, "symmetry": "A″", "area_percent_of_strongest": 4, "kinetic_energy_and_motion": "O 63%, Ti 18%, P 18%"}, {"frequency_cm-1": 190, "symmetry": "A′", "area_percent_of_strongest": 4, "kinetic_energy_and_motion": "O 70%, P 18%"}, {"frequency_cm-1": 204, "symmetry": "A″", "area_percent_of_strongest": 4, "kinetic_energy_and_motion": "O 49%, Ti 28%, P 22%"}, {"frequency_cm-1": 206, "symmetry": "A′", "area_percent_of_strongest": 1, "kinetic_energy_and_motion": "O 69%, P 22%"}, {"frequency_cm-1": 229, "symmetry": "A′", "area_percent_of_strongest": 9, "kinetic_energy_and_motion": "O 77%; turns P₂O₇ groups"}, {"frequency_cm-1": 232, "symmetry": "A″", "area_percent_of_strongest": 5, "kinetic_energy_and_motion": "Ti 55%, O 36%"}, {"frequency_cm-1": 236, "symmetry": "A′", "area_percent_of_strongest": 8, "kinetic_energy_and_motion": "O 86%"}, {"frequency_cm-1": 248, "symmetry": "A′", "area_percent_of_strongest": 14, "kinetic_energy_and_motion": "O 77%"}, {"frequency_cm-1": 253, "symmetry": "A″", "area_percent_of_strongest": 6, "kinetic_energy_and_motion": "O 72%, Ti 24%"}, {"frequency_cm-1": 256, "symmetry": "A″", "area_percent_of_strongest": 4, "kinetic_energy_and_motion": "O 91%"}, {"frequency_cm-1": 272, "symmetry": "A′", "area_percent_of_strongest": 6, "kinetic_energy_and_motion": "O 70%, Ti 20%"}, {"frequency_cm-1": 274, "symmetry": "A″", "area_percent_of_strongest": 8, "kinetic_energy_and_motion": "O 58%, Ti 36%"}, {"frequency_cm-1": 284, "symmetry": "A″", "area_percent_of_strongest": 6, "kinetic_energy_and_motion": "O 84%; bends P₂O₇ groups"}, {"frequency_cm-1": 289, "symmetry": "A′", "area_percent_of_strongest": 20, "kinetic_energy_and_motion": "O 66%, Ti 25%"}, {"frequency_cm-1": 290, "symmetry": "A″", "area_percent_of_strongest": 19, "kinetic_energy_and_motion": "O 63%, Ti 33%"}, {"frequency_cm-1": 294, "symmetry": "A′", "area_percent_of_strongest": 6, "kinetic_energy_and_motion": "O 79%, Ti 17%"}, {"frequency_cm-1": 298, "symmetry": "A′", "area_percent_of_strongest": 12, "kinetic_energy_and_motion": "O 55%, Ti 34%"}, {"frequency_cm-1": 301, "symmetry": "A″", "area_percent_of_strongest": 9, "kinetic_energy_and_motion": "O 77%, Ti 18%"}, {"frequency_cm-1": 320, "symmetry": "A′", "area_percent_of_strongest": 2, "kinetic_energy_and_motion": "O 64%, Ti 31%"}, {"frequency_cm-1": 330, "symmetry": "A″", "area_percent_of_strongest": 4, "kinetic_energy_and_motion": "O 76%, Ti 22%"}, {"frequency_cm-1": 330, "symmetry": "A′", "area_percent_of_strongest": 11, "kinetic_energy_and_motion": "O 81%, Ti 18%"}, {"frequency_cm-1": 341, "symmetry": "A″", "area_percent_of_strongest": 3, "kinetic_energy_and_motion": "O 82%; bends P₂O₇ groups"}, {"frequency_cm-1": 342, "symmetry": "A′", "area_percent_of_strongest": 4, "kinetic_energy_and_motion": "O 78%; bends P₂O₇ groups"}, {"frequency_cm-1": 357, "symmetry": "A″", "area_percent_of_strongest": 7, "kinetic_energy_and_motion": "O 91%; bends P₂O₇ groups"}, {"frequency_cm-1": 372, "symmetry": "A′", "area_percent_of_strongest": 9, "kinetic_energy_and_motion": "O 88%; bends P₂O₇ groups"}, {"frequency_cm-1": 374, "symmetry": "A′", "area_percent_of_strongest": 7, "kinetic_energy_and_motion": "O 53%, Ti 44%"}, {"frequency_cm-1": 388, "symmetry": "A′", "area_percent_of_strongest": 15, "kinetic_energy_and_motion": "O 83%"}, {"frequency_cm-1": 396, "symmetry": "A″", "area_percent_of_strongest": 2, "kinetic_energy_and_motion": "O 91%; bends P₂O₇ groups"}, {"frequency_cm-1": 414, "symmetry": "A″", "area_percent_of_strongest": "<1", "kinetic_energy_and_motion": "O 94%; bends PO₄ groups"}, {"frequency_cm-1": 424, "symmetry": "A′", "area_percent_of_strongest": 9, "kinetic_energy_and_motion": "O 96%; bends P₂O₇ groups"}, {"frequency_cm-1": 468, "symmetry": "A′", "area_percent_of_strongest": 9, "kinetic_energy_and_motion": "O 68%, Ti 23%"}, {"frequency_cm-1": 482, "symmetry": "A″", "area_percent_of_strongest": 14, "kinetic_energy_and_motion": "O 82%; bends P₂O₇ groups"}, {"frequency_cm-1": 488, "symmetry": "A′", "area_percent_of_strongest": 21, "kinetic_energy_and_motion": "O 75%, Ti 20%"}, {"frequency_cm-1": 497, "symmetry": "A′", "area_percent_of_strongest": 14, "kinetic_energy_and_motion": "O 76%; bends P₂O₇ groups"}, {"frequency_cm-1": 515, "symmetry": "A″", "area_percent_of_strongest": 3, "kinetic_energy_and_motion": "O 53%, P 36%; bends P₂O₇ groups"}, {"frequency_cm-1": 531, "symmetry": "A′", "area_percent_of_strongest": 14, "kinetic_energy_and_motion": "O 61%, P 27%; bends P₂O₇ groups"}, {"frequency_cm-1": 537, "symmetry": "A″", "area_percent_of_strongest": 2, "kinetic_energy_and_motion": "O 63%, P 32%; bends P₂O₇ groups"}, {"frequency_cm-1": 557, "symmetry": "A′", "area_percent_of_strongest": 2, "kinetic_energy_and_motion": "O 55%, P 28%, Ti 17%; bends P₂O₇ groups"}, {"frequency_cm-1": 557, "symmetry": "A″", "area_percent_of_strongest": "<1", "kinetic_energy_and_motion": "O 61%, P 37%; bends P₂O₇ groups"}, {"frequency_cm-1": 569, "symmetry": "A′", "area_percent_of_strongest": 1, "kinetic_energy_and_motion": "O 56%, P 33%; bends P₂O₇ groups"}, {"frequency_cm-1": 576, "symmetry": "A′", "area_percent_of_strongest": "<1", "kinetic_energy_and_motion": "O 56%, P 29%"}, {"frequency_cm-1": 597, "symmetry": "A″", "area_percent_of_strongest": "<1", "kinetic_energy_and_motion": "O 65%, P 32%; bends P₂O₇ groups"}, {"frequency_cm-1": 599, "symmetry": "A′", "area_percent_of_strongest": "<1", "kinetic_energy_and_motion": "O 62%, P 31%; bends P₂O₇ groups"}, {"frequency_cm-1": 610, "symmetry": "A′", "area_percent_of_strongest": 3, "kinetic_energy_and_motion": "O 67%, P 28%; bends PO₄ groups"}, {"frequency_cm-1": 612, "symmetry": "A″", "area_percent_of_strongest": "<1", "kinetic_energy_and_motion": "O 67%, P 27%; bends P₂O₇ groups"}, {"frequency_cm-1": 629, "symmetry": "A′", "area_percent_of_strongest": 12, "kinetic_energy_and_motion": "O 68%, P 23%; bends P₂O₇ groups"}, {"frequency_cm-1": 640, "symmetry": "A″", "area_percent_of_strongest": "<1", "kinetic_energy_and_motion": "O 67%, P 21%; bends PO₄ groups"}, {"frequency_cm-1": 692, "symmetry": "A″", "area_percent_of_strongest": 5, "kinetic_energy_and_motion": "O 89%; stretches Ti–O"}, {"frequency_cm-1": 754, "symmetry": "A″", "area_percent_of_strongest": 1, "kinetic_energy_and_motion": "P 55%, O 45%; stretches P–O symmetrically"}, {"frequency_cm-1": 759, "symmetry": "A′", "area_percent_of_strongest": 4, "kinetic_energy_and_motion": "P 56%, O 43%; stretches P–O symmetrically"}, {"frequency_cm-1": 937, "symmetry": "A′", "area_percent_of_strongest": 32, "kinetic_energy_and_motion": "O 78%, P 21%; stretches P–O"}, {"frequency_cm-1": 939, "symmetry": "A″", "area_percent_of_strongest": 7, "kinetic_energy_and_motion": "O 78%, P 22%; stretches P–O"}, {"frequency_cm-1": 984, "symmetry": "A′", "area_percent_of_strongest": 6, "kinetic_energy_and_motion": "O 58%, P 41%; stretches P–O antisymmetrically"}, {"frequency_cm-1": 1008, "symmetry": "A′", "area_percent_of_strongest": 26, "kinetic_energy_and_motion": "O 63%, P 36%; stretches P–O antisymmetrically"}, {"frequency_cm-1": 1022, "symmetry": "A″", "area_percent_of_strongest": 17, "kinetic_energy_and_motion": "O 59%, P 40%; stretches P–O antisymmetrically"}, {"frequency_cm-1": 1040, "symmetry": "A′", "area_percent_of_strongest": 6, "kinetic_energy_and_motion": "O 94%; stretches P–O"}, {"frequency_cm-1": 1044, "symmetry": "A″", "area_percent_of_strongest": 100, "kinetic_energy_and_motion": "O 63%, P 37%; stretches P–O antisymmetrically"}, {"frequency_cm-1": 1060, "symmetry": "A′", "area_percent_of_strongest": 18, "kinetic_energy_and_motion": "O 71%, P 29%; stretches P–O antisymmetrically"}, {"frequency_cm-1": 1061, "symmetry": "A″", "area_percent_of_strongest": 5, "kinetic_energy_and_motion": "O 71%, P 28%; stretches P–O antisymmetrically"}, {"frequency_cm-1": 1066, "symmetry": "A′", "area_percent_of_strongest": 10, "kinetic_energy_and_motion": "O 62%, P 37%; stretches P–O antisymmetrically"}, {"frequency_cm-1": 1078, "symmetry": "A″", "area_percent_of_strongest": 4, "kinetic_energy_and_motion": "O 72%, P 28%; stretches P–O antisymmetrically"}, {"frequency_cm-1": 1088, "symmetry": "A′", "area_percent_of_strongest": 5, "kinetic_energy_and_motion": "O 83%, P 16%; stretches P–O"}, {"frequency_cm-1": 1089, "symmetry": "A″", "area_percent_of_strongest": 8, "kinetic_energy_and_motion": "O 71%, P 28%; stretches P–O antisymmetrically"}, {"frequency_cm-1": 1110, "symmetry": "A′", "area_percent_of_strongest": 30, "kinetic_energy_and_motion": "O 60%, P 39%; stretches P–O antisymmetrically"}, {"frequency_cm-1": 1112, "symmetry": "A″", "area_percent_of_strongest": 2, "kinetic_energy_and_motion": "O 84%, P 16%; stretches P–O symmetrically"}, {"frequency_cm-1": 1144, "symmetry": "A′", "area_percent_of_strongest": 10, "kinetic_energy_and_motion": "O 83%, P 17%; stretches P–O"}, {"frequency_cm-1": 1212, "symmetry": "A″", "area_percent_of_strongest": 3, "kinetic_energy_and_motion": "O 65%, P 34%; stretches P–O antisymmetrically"}, {"frequency_cm-1": 1246, "symmetry": "A′", "area_percent_of_strongest": 10, "kinetic_energy_and_motion": "O 66%, P 34%; stretches P–O antisymmetrically"}], "optical_modes_by_where_symmetry_allows_them": {"Raman and infrared": "43A′ + 38A″"}, "mean_electronic_permittivity": 3.2}, "ground_state": {"method": "r²SCAN", "program": "dft", "energy_above_hull_meV_per_atom": 0, "magnetic_order": "none"}, "notes_on_the_results": {"notes": ["Its lines under 50 cm⁻¹ aren't counted among the strongest, in the shares or in the efficiencies. They lie close to the laser's own line, and their areas go nearly as the inverse square of an unsure frequency. As calculated, and in percent of the strongest line above 50 cm⁻¹, those areas are 2 at 34 and 1 at 42 cm⁻¹.", "In the vibration at 1044 cm⁻¹, with the largest move of an atom taken as 0.1 Å, the first-order changes of length include −0.16 to +0.16 Å for P–O (1.50 to 1.61 Å long, and changing most at 1.52), −0.10 to +0.10 Å for Ti–O (1.82 to 2.04 Å long, and changing most at 1.93) and −0.03 to +0.03 Å for Cs–O (3.12 to 3.64 Å long, and changing most at 3.58).", "For the three strongest lines above 50 cm⁻¹, the sites with at least 15% of the kinetic energy are: O7 (33%) and P2 (28%) in the A″ line at 1044 cm⁻¹; O5 (48%) in the A′ line at 937 cm⁻¹; O6 (43%) and P2 (36%) in the A′ line at 1110 cm⁻¹. An element's sites are numbered in the structure's order.", "Polar modes are given at their transverse frequencies, with only the Raman area that is scattered within about 15 cm⁻¹ of those. Their longitudinal and oblique waves scatter at other frequencies, up to 1266 cm⁻¹, and are left out of the lines, the total and the shares."]}, "run_times": {"this_property": ["r²SCAN DFPT Γ-point phonons, permittivity and Born charges with their ground state (28 atoms, 24 k-points, further k-points of its own for the field's response): 1.7 min on 16 vCPUs (AMD EPYC).", "r²SCAN DFPT Raman tensors and χ⁽²⁾ with their ground state (28 atoms, 12 k-points, further k-points of its own for the field's response): 5.8 min on 16 vCPUs (Intel Xeon).", "Together these used 2.0 vCPU-hours."]}}